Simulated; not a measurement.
{"formula": "SrLa2Sc2O7", "space_group": "I4/mmm", "property": "refractive index and optical absorption", "method": {"name": "r²SCAN by independent particles, moved to HSE06's gap, without excitons, local fields, phonons or spin–orbit coupling", "program": "dft", "known_error": "In our tests on 54 crystals with direct gaps over 1.2 eV, it missed the refractive index measured below the gap by 3% on average, while Abbe numbers were about a quarter too high, and absorption near the edge was often only half the measured."}, "notes": ["r²SCAN misplaces the f levels of La, so the transitions from or to them are unreliable.", "Coordinates of k are in the reciprocal axes of the conventional cell.", "The remaining notes are on the crystal's structure and ground state.", "The gap in r²SCAN is typically 20 to 30% too narrow, by our tests."], "values": {"refractive_index_at_long_wavelengths": 2.01, "electronic_permittivity": 4.02, "refractive_index_at_589_nm": 2.04, "refractive_index_at_589_nm_by_polarisation": {"across c": 2.03, "along c": 2.07}, "birefringence_at_long_wavelengths": 0.033, "birefringence_at_589_nm": 0.033, "abbe_number": 39, "onset_of_direct_absorption_at_1_per_μm_eV": 5.45, "onset_above_band_gap_eV": 0.5, "onset_of_direct_absorption_at_10_per_μm_eV": 6.23, "direct_absorption_at_589_nm_per_μm": 0, "efficiency_of_an_ideal_solar_cell_0.5_μm_thick_by_direct_absorption_percent": 0.0}, "structure": {"cell": {"a": 4.054, "c": 20.763}, "sites": [["Sr", "2a", 0, 0, 0], ["La", "4e", 0, 0, 0.1827], ["Sc", "4e", 0, 0, 0.4023], ["O", "2b", 0, 0, 0.5], ["O", "4e", 0, 0, 0.2926], ["O", "8g", 0, 0.5, 0.1073]], "relaxed_in": "r²SCAN", "starting_structure": "a calculated one from the Materials Project"}, "ground_state": {"method": "r²SCAN", "program": "dft", "energy_above_hull_meV_per_atom": 42, "magnetic_order": "none"}, "notes_on_the_results": {"notes": ["Every transition is moved up by 1.15 eV, which makes the least direct gap 5.06 eV, as in HSE06. The band gap in HSE06 is 4.94 eV, and without phonons nothing is absorbed between the two.", "The transition across r²SCAN's least direct gap, at the zone-boundary point k = (0, 0, 1), is weak: its Kane energy 2|p|²/m is 0.25 eV, as a mean over polarisations (0.38 across c and 0.00 along c). That is summed over the 4 transitions within about 0.03 eV of the lowest. The first transition at that point whose mean Kane energy is 1 eV or more lies 0.65 eV higher.", "Direct absorption that is under 1 per μm, but can still matter in a thick piece, begins at the least direct gap of 5.06 eV.", "Some polarisation reaches 1 per μm at 5.20 eV, and at 5.85 eV all of them do, a spread of 0.66 eV. By axis, it is first reached at 5.20 eV across c and 5.85 eV along c. In between, the strongest absorption falls back to 0.85 per μm, at 5.26 eV.", "Up to 12 eV, the mean ε₂, smoothed, has peaks of 5.0 at 6.9 eV, 6.6 at 9.6 eV and 6.0 at 10.4 eV.", "The onsets share the error of HSE06's gap. In our tests on crystals other than halides to which it gave 4 to 6 eV, HSE06 missed 14 measured band gaps by 0.4 eV on average, nearly always too narrow, and 28 edges of absorption by as much, either way."]}, "run_times": {"this_property": ["HSE06 single point with band energies (12 atoms, 49 k-points, bands at 4 k-points): 18 s on 16 vCPUs (AMD EPYC).", "r²SCAN single point with independent-particle optics, 2 runs (12 atoms, 100 k-points): 17 s (1 k-point for the optics, 61 empty bands) and 3.8 min (76 empty bands) on 4 vCPUs (AMD EPYC).", "Together these used 21 vCPU-minutes."]}}